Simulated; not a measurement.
{"formula": "La2IrPdAs2O2", "space_group": "P-4m2", "property": "optical response and colour of a metal", "method": {"name": "r²SCAN", "program": "dft", "known_error": "In our tests on 21 metals, its reflectance near 633 nm missed the measured one by 4 percentage points in the median, but by 19 to 28 in copper, TiN and AuAl₂, and in an earlier test by 38 in VN."}, "notes": ["The spectrum is that of independent particles, without local fields or spin–orbit coupling. The free electrons' damping isn't calculated, but taken as 0.1 eV. The transitions between bands are smeared by 0.1 eV, and their lifetimes, which would smooth peaks and dips, are left out.", "A reflectance is a flat surface's at normal incidence, and the colour is that of its mirror reflection in daylight. They and ε are means over polarisations. The film is free-standing and has that mean ε, and the sunlight is AM1.5G. The sphere is far smaller than the wavelength, and a value for a range is a mean over photon energy. The dip is the lowest clear local minimum from 390 to 750 nm, and its place is only rough.", "r²SCAN misplaces the f levels of La, so the transitions from or to them are unreliable.", "The lowest plasmon is taken as the first energy at which ε₁ rises through zero with an ε₂ under 2, or under 5 if that zero is sharp. The strongest peak of energy loss can lie far higher."], "structure": {"cell": {"a": 4.193, "c": 8.443}, "sites": [["La", "2g", 0, 0.5, 0.3618], ["Ir", "1a", 0, 0, 0], ["Pd", "1b", 0.5, 0.5, 0], ["As", "2g", 0, 0.5, 0.8451], ["O", "1c", 0.5, 0.5, 0.5], ["O", "1d", 0, 0, 0.5]], "relaxed_in": "r²SCAN", "starting_structure": "a calculated one from the Open Quantum Materials Database"}, "values": {"unscreened_plasma_energy_of_free_electrons_eV": 3.65, "least_unscreened_plasma_energy_over_polarisations_eV": 0.44, "polarisation_of_plasmon_and_onset": "across c", "lowest_plasmon_eV": 1.67, "interband_onset_eV": null, "width_of_clear_window_above_plasmon_eV": 0.25, "reflectance_percent": {"450 nm": 34, "550 nm": 32, "633 nm": 22, "650 nm": 19}, "permittivity_at_633_nm": {"ε1": 7.8, "ε2": 1.2}, "dip_in_reflectance": {"wavelength_nm": 720, "reflectance_percent": 11}, "interband_ε2": {"0.5 eV": 16, "0.75 eV": 15, "1 eV": 9.0, "1.25 eV": 1.9, "1.5 eV": 0.6, "2 eV": 1.4, "3 eV": 8.3, "5 eV": 5.8}, "colour_CIELAB": {"L*": 62, "a*": -9, "b*": -5, "C*": 10}, "sunlight_absorbed_by_an_opaque_piece_percent": 56, "daylight_through_a_10_nm_film_percent": 55, "width_of_hyperbolic_range_eV": 0.76, "absorption_of_a_small_sphere_in_water_um2_per_um3": {"400 to 700 nm": 10, "700 to 1350 nm": 16}, "mean_interband_ε2_from_800_to_2500_nm": 8.2}, "ground_state": {"method": "r²SCAN", "program": "dft", "energy_above_hull_meV_per_atom": 29, "magnetic_order": "none"}, "notes_on_the_results": {"notes": ["The free electrons' plasma energy is 3.65 eV (4.5 across c and 0.4 along c). The plasmon is given for light polarised across c, where the crystal conducts best. With the transitions between bands, the lowest plasmon lies at 1.67 eV, where that polarisation's ε₁ rises through zero and ε₂, with the free electrons' part, is 0.65. By axis, the lowest plasmons are: 1.67 eV across c and none under 8 eV (a zero at 6.28 eV is too damped) along c.", "Up to 8 eV, the mean ε₂ of the transitions between bands has local peaks of 8.9 at 2.7 eV and 6.7 at 5.4 eV. For light polarised across c, the ε₂ of the transitions between bands is already over 1 at 0.3 eV, the lowest energy that is looked at, so no onset is given. But it falls under 1 higher up. Counting only energies below 5 eV, it stays there longest from 1.34 eV, and that stretch ends at 1.92 eV. It stays under 1 from the plasmon up to 1.92 eV, which is a clear window of 0.25 eV.", "At 633 nm, by axis, ε is 5.5 + 1.6i across c and 12 + 0.54i along c. Depending on the polarisation, it reflects 17% across c and 31% along c, a contrast of 14 points.", "Between 0.5 and 5 eV, a small sphere of it in water absorbs with its most prominent peak at 1.51 eV, where its cross-section for each volume is 110 μm² per μm³ and ε is −3.5 + 0.98i for the polarisation that absorbs most. The sphere's plasmon needs ε₁ near −3.5 and a small ε₂.", "From 0.87 eV to 1.63 eV the crystal is hyperbolic: ε₁ is negative for one polarisation and positive for another, and in both larger in size than ε₂. The loss matters least at 1.36 eV, where ε is −7.8 + 1.6i across c and 8.8 + 1.1i along c. Its lower end is set by the negative ε₁, and just beyond it ε is −25 + 25i across c. Its upper end is set by the negative ε₁, and just beyond it ε is −0.63 + 0.69i across c. The next widest such range is from 0.30 to 0.73 eV."]}, "run_times": {"this_property": ["r²SCAN single point with independent-particle optics (8 atoms, 384 k-points, 192-point k-mesh for the optics, 130 bands, k·p interpolation between the k-points): 69 s on 4 vCPUs (Intel Xeon)."]}}